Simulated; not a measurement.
{"formula": "CaGaN", "space_group": "P4/nmm", "property": "electron–phonon coupling and superconductivity", "method": {"name": "Harmonic phonons and their coupling to the electrons by linear response in r²SCAN, without spin–orbit coupling, and then the isotropic Eliashberg equations, with an assumed μ* of 0.13, the conventional value (arXiv:cond-mat/9604124), which we take at the phonons' root mean square energy", "program": "dft", "known_error": "In our tests on 39 superconductors it gave 0.3 to 5.5 times the measured transition temperature, and typically 1.3 times, on 20 its λ was typically 1.5 times the value inferred from experiment, and a few metals that hardly superconduct, or don't, got transitions of up to 12 K."}, "notes": ["The mesh of phonons stands for a supercell 13 Å wide. The electrons' smearing of 0.4 eV, with which the phonons were calculated, can hide a weak charge-density wave. For the sums over the Fermi surface, the phonons and their coupling were interpolated onto a much denser mesh.", "A transition temperature of zero means that none was found down to 0.1 K."], "caution": "Some of these results are doubtful; see the notes after them.", "values": {"electron_phonon_coupling_lambda": 0.29, "lambda_by_the_element_that_moves": {"Ca": 0.05, "Ga": 0.2, "N": 0.04}, "three_lowest_branches_share_of_lambda_percent": 47, "most_strongly_coupled_share_of_the_zone_that_gives_half_of_lambda_percent": 35, "superconducting_temperature_K": 0.0, "superconducting_temperature_at_other_mu_star_K": {"0.10": 0, "0.16": 0}, "superconducting_temperature_anisotropic_K": 0.0, "sommerfeld_coefficient_with_phonon_enhancement_mJ_per_K2_per_mol_of_formula_units": 1.3, "states_of_both_spins_at_fermi_level_per_eV_per_atom": 0.14, "plasma_energy_eV": 4.2, "root_mean_square_fermi_speed_1e6_m_per_s": 0.88, "coupling_weighted_logarithmic_mean_phonon_energy_meV": 16, "coupling_weighted_root_mean_square_phonon_energy_meV": 27, "lambda_times_mean_square_phonon_energy_meV2": 210, "phonon_energy_below_which_half_of_lambda_lies_meV": 13, "highest_phonon_energy_meV": 91}, "structure": {"origin_choice": 2, "cell": {"a": 3.562, "c": 7.503}, "sites": [["Ca", "2c", 0.25, 0.25, 0.1488], ["Ga", "2c", 0.25, 0.25, 0.5822], ["N", "2c", 0.25, 0.25, 0.8276]], "relaxed_in": "r²SCAN", "starting_structure": "a measured one from the Crystallography Open Database"}, "ground_state": {"method": "r²SCAN", "program": "dft", "energy_above_hull_meV_per_atom": 0, "magnetic_order": "none"}, "notes_on_the_results": {"notes": ["With an eighth of the points on the mesh for the Fermi surface, λ comes out 1% higher. The full mesh's density of states is within 3% of the converged one. The phonons' own mesh wasn't refined. At q = (0, 0, 0.5), q = (0.5, 0, 0.5) and q = (0.5, 0.5, 0.5) in the reciprocal axes of the cell that is given, where a distortion would double the primitive cell, the phonons are merely interpolated, so an instability there could be missed."]}, "run_times": {"this_property": ["r²SCAN single point, 2 runs (6 atoms): 5 s (100 k-points) and 10 s (968 k-points) on 4 vCPUs (AMD EPYC).", "r²SCAN relaxation (6 atoms, 384 k-points, 2 steps): 10 s on 4 vCPUs (AMD EPYC).", "r²SCAN DFPT electron–phonon coupling with its ground state, Boltzmann resistivity and Eliashberg equations (6 atoms, 432 k-points, 16-point q-mesh, 8,192-point fine k- and q-mesh): 18 min on 16 vCPUs (AMD EPYC).", "Together these used 4.8 vCPU-hours."]}}